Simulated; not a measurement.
{"formula": "Ti4TaAl5", "space_group": "P4/mmm", "property": "Bader charges", "method": {"name": "r²SCAN, with Bader's analysis of the density", "program": "our DFT code", "known_error": "In our tests on over 100 crystals, our DFT code's and VASP's mean charges of an element differed by 0.01 e in the median, and by about 0.3 e at most, in perchlorates, where our DFT code's match a calculation with all the electrons."}, "notes": ["Sites are numbered by element in the order of the structure's list, and are given only where an element's atoms differ by 0.05 e or more.", "A Bader charge is not an oxidation state: in a salt it's usually smaller, and in an alloy it also counts how the atoms share the space.", "Our own script averages the atoms' charges, and gives any maximum of the density on a bond between two like atoms of a non-metal or metalloid to those atoms.", "Electrons between the atoms, as in an electride, count as an atom's unless the density has a maximum there.", "The values leave out spin–orbit coupling."], "values": {"mean_charges_e": {"Ti": 0.76, "Ta": -0.28, "Al": -0.55}, "charges_of_unlike_sites_e": {"Al1": -0.77, "Al2": -0.24, "Al3": -0.76}, "mean_basin_volumes_Å3": {"Ti": 13.0, "Ta": 19.8, "Al": 18.0}}, "structure": {"cell": {"a": 2.816, "c": 20.383}, "sites": [["Ti", "2g", 0, 0, 0.2024], ["Ti", "2g", 0, 0, 0.4008], ["Ta", "1a", 0, 0, 0], ["Al", "1d", 0.5, 0.5, 0.5], ["Al", "2h", 0.5, 0.5, 0.1021], ["Al", "2h", 0.5, 0.5, 0.3014]], "relaxed_in": "r²SCAN", "starting_structure": "a calculated one from the Alexandria database"}, "ground_state": {"method": "r²SCAN", "program": "our DFT code", "energy_above_hull_meV_per_atom": 16, "magnetic_order": "none"}, "run_times": {"this_property": ["Our DFT code, r²SCAN single point with Bader charges (10 atoms, 676 k-points): 24 s on 4 vCPUs (AMD EPYC)."]}}